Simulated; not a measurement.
{"material": "amorphous SnO₂", "defect": "C in place of O", "method": "These results are calculated by density functional theory, in the hybrid HSE06 unless a key names another functional. The film is modelled by 6 periodic cells, with no surface, which were chosen from 8 for a low energy and a wide gap. First the learned potential PET-MAD-S 1.6 quenched them from the melt at about 60 K/ps, with springs to keep hot anions from pairing. r²SCAN then aged each by keeping whichever of over 100 local disturbances lowered it, and r²SCAN+rVV10 relaxed it to zero stress. Plain r²SCAN then relaxed its atoms once more. Each site is a random O atom of a cell. The film only relaxes about the defect, and isn't melted or annealed with it, so an impurity that was there during growth may be bonded otherwise. Our plane-wave PAW DFT code relaxed each charge at fixed volume and spin, first in r²SCAN (500 eV) from distorted starts and from the neighbouring charges' structures, and then in HSE06 (450 eV) from the best of those, at the k-point (¼, ¼, ¼), with Γ too for the band edges. Spin–orbit coupling and zero-point motion are left out. Charged cells have Kumagai and Oba's correction, and vertical levels that of Gake et al., both in our own code, with the film's dielectric constants from perturbation theory in r²SCAN, at Γ in one to three of its cells. A carrier that is trapped away from the defect gets a point charge of its own, even in a neutral cell. Where such a neutral has one pair and no spin, the defect's point charge is shifted by the dipole of the ions' moves. With a distant carrier the correction is rough, and can be off by more than the error stated below.", "known_error": "In our tests, mostly on vacancies, H and main-group guests in oxides and nitrides, a site's thermodynamic level in HSE06 moved by 0.05 eV in VASP at the same structures (root mean square), by 0.2 in a cell four times as large, and by 0.2 with 60% more starts, which moved a mean of six sites by 0.1. Most hardly moved, and a few by 1 eV or more. Those starts moved HSE06's vertical levels by 0.4 eV, and formation energies in both HSE06 and r²SCAN by 0.2, apart from two sites in Si₃N₄. Where we compared them, HSE06's gaps of such cells lay from about 1.5 eV under measured ones (SiO₂ and AlN) to about 1 over (Nb₂O₅), so whether a level near an edge is in a real film's gap isn't settled.", "check_against_measurements": "In HSE06, eleven vertical levels in amorphous oxides were 0.9 eV from measured absorption, photoemission and detrapping energies (root mean square), which misses our bar of 0.6, though an absorption also has the attraction that these leave out. The error in a change was 1.2 eV, against 2.1 for predicting none. HSE06's thermodynamic levels in two silicate glasses failed against redox potentials in melts: under 80% of pairs were in order, and changes were worse than predicting none. A melt compensates each charge and these cells don't, and the errors follow the defect's charge, by about 1 eV for each unit.", "definitions": "A level is the Fermi level at which two relaxed charges are equal in energy, whatever barrier lies between them. A vertical level keeps the atoms of its first charge, and has no attraction between electron and hole. Each method's edges are its own highest filled and lowest empty levels of the same cell with nothing added. They can be tail states, and they and the film's own traps can lie on the miscoordinated atoms that a fast quench leaves. U is the level at which a charge gains an electron less that at which it loses one. It is given only at sites where every carrier is on or beside the defect, so its mean needn't be the difference of the mean levels. A carrier counts as spread if under about half of it lies in a sphere of 15 atoms' volume. So small a cell can't hold a shallow, hydrogen-like state. A state with no unpaired electron is spin-restricted. Each method has its own state of each charge, which is the lowest that it found before any correction, except that one with a spread carrier has to be 0.7 eV lower to count, and one with a carrier trapped elsewhere 0.5 eV. Charges that weren't tried can be lower, as the film itself can trap further carriers. A bond is any contact within 0.45 Å of the covalent radii's sum that no third atom bridges at over 80°. But two cations, or two anions, that have two N or O neighbours in common count as bonded only if they share a filled orbital near the gap. Formation energies have the Fermi level at the method's own valence edge, and exchange atoms with graphite and O₂ molecules. They leave out what the glass itself gained, where undoing the defect shows a gain. An atom's spin or share is that in its Voronoi cell. Where a state lists contacts between the film's cations, two that have an N or O neighbour in common appear only if they share a filled orbital near the gap. A real bond can be missing from that list.", "charges_tried": ["+2", "+1", "0", "−1", "−2"], "site": "6 of 6", "place_angstrom": [-0.2, 7.07, 3.4], "bonds_of_the_O_that_was_there_in_r2scan": "Sn at 2.04, Sn at 2.04, Sn at 2.20 Å", "the_host_cells_atoms_by_number_of_bonds_in_r2scan": {"O": {"2": 8, "3": 61, "4": 1}, "Sn": {"5": 7, "6": 28}}, "structure_before_relaxing_made_from_the_r2scan_host": {"lattice_angstrom": [[11.036, -0.02, -0.331], [-0.02, 10.767, -0.171], [-0.331, -0.171, 11.378]], "positions_angstrom": {"O1": [4.85, 9.28, 6.89], "O2": [3.89, 9.91, 4.09], "O3": [2.71, 6.24, 3.47], "O4": [9.47, 9.41, 8.02], "O5": [6.16, 4.84, 8.57], "O6": [8.44, 7.43, 4.58], "O7": [1.76, 2.31, 2.91], "O8": [10.11, 1.2, 3.82], "O9": [5.57, 9.32, 1.49], "O10": [2.18, 9.19, 8.8], "O11": [1.41, 1.11, 9.73], "O12": [7.77, 2.54, 9.96], "O13": [6.33, 2.31, 7.04], "O14": [0.44, 9.58, 10.88], "O15": [3.7, 8.34, 10.75], "O16": [6.9, 0.8, 0.77], "O17": [3.95, 3.95, 4.07], "O18": [7.13, 0.04, 8.0], "O19": [1.82, 6.3, 9.83], "O20": [2.27, 10.71, 1.93], "O21": [5.94, 9.47, 9.78], "O22": [2.13, 7.87, 5.91], "O23": [10.85, 1.7, 0.72], "O24": [8.54, 2.58, 1.86], "O25": [10.04, 9.32, 5.06], "O26": [0.37, 2.41, 6.87], "O27": [5.15, 2.22, 10.38], "O28": [0.41, 4.64, 2.21], "O29": [4.96, 6.5, 1.28], "O30": [3.71, 0.07, 11.08], "O31": [8.27, 8.08, 1.56], "O32": [3.18, 2.52, 0.39], "O33": [0.71, 10.38, 7.2], "O34": [2.19, 5.55, 7.22], "O35": [7.56, 7.76, 10.46], "O36": [3.95, 7.14, 8.32], "O37": [6.51, 0.27, 5.11], "O38": [2.63, 3.28, 8.81], "O39": [7.45, 5.03, 0.3], "O40": [5.82, 8.35, 4.37], "O41": [4.09, 4.14, 6.58], "O42": [0.75, 4.85, 5.16], "O43": [4.21, 1.64, 5.51], "O44": [4.13, 0.46, 8.41], "O45": [6.8, 5.04, 5.98], "O46": [0.28, 3.77, 10.74], "O47": [0.1, 4.55, 8.33], "O48": [8.9, 5.67, 9.53], "O49": [8.75, 3.62, 7.44], "O50": [8.96, 1.18, 6.1], "O51": [8.42, 10.25, 10.65], "O52": [2.62, 5.11, 1.09], "O53": [7.68, 7.57, 7.45], "O54": [9.31, 3.83, 4.5], "O55": [1.39, 0.34, 4.61], "O56": [9.99, 1.33, 8.86], "O57": [6.19, 5.39, 3.31], "O58": [2.34, 7.82, 1.09], "O59": [9.43, 5.92, 6.42], "O60": [4.3, 4.95, 10.26], "O61": [8.78, 5.51, 2.22], "O62": [4.53, 6.48, 5.41], "O63": [-0.05, 7.38, 8.27], "O64": [10.6, 9.62, 1.99], "O65": [6.87, 2.84, 3.99], "O66": [7.91, 10.31, 2.98], "O67": [4.86, 1.07, 2.82], "O68": [10.82, 6.63, 0.1], "O69": [5.52, 3.57, 1.5], "Sn70": [4.28, 5.11, 2.45], "Sn71": [-0.12, 5.76, 9.91], "Sn72": [5.42, 0.49, 6.83], "Sn73": [8.78, 6.56, 0.27], "Sn74": [3.81, 5.01, 8.33], "Sn75": [3.31, 1.68, 9.77], "Sn76": [8.8, 1.57, 0.14], "Sn77": [7.35, 4.09, 2.28], "Sn78": [3.29, 6.45, 11.25], "Sn79": [0.55, 2.72, 8.95], "Sn80": [5.83, 10.04, 3.29], "Sn81": [1.43, 3.25, 1.09], "Sn82": [8.2, 1.77, 7.95], "Sn83": [-0.12, 0.58, 5.96], "Sn84": [6.14, 3.91, 10.3], "Sn85": [9.55, 7.96, 6.49], "Sn86": [3.93, 8.38, 5.34], "Sn87": [5.52, 3.35, 5.45], "Sn88": [7.88, 5.45, 7.72], "Sn89": [11.24, 10.25, 8.74], "Sn90": [9.36, 8.68, 3.19], "Sn91": [6.6, 6.61, 4.8], "Sn92": [8.15, 1.3, 4.24], "Sn93": [7.17, 9.48, 0.36], "Sn94": [10.37, 4.1, 6.19], "Sn95": [4.18, 9.2, 8.94], "Sn96": [2.78, 5.3, 5.3], "Sn97": [0.42, 0.61, 2.7], "Sn98": [1.91, 7.44, 7.88], "Sn99": [3.13, 1.02, 3.88], "Sn100": [5.05, 1.63, 0.93], "Sn101": [2.59, 9.67, 0.28], "Sn102": [7.71, 9.14, 8.89], "Sn103": [1.22, 6.54, 2.03], "Sn104": [10.31, 5.11, 3.42], "C105": [-0.2, 7.07, 3.4]}}, "gap_in_hse06_ev": 2.37, "gap_in_r2scan_ev": 1.29, "levels": [{"charges": "+2/+1", "above_valence_edge_in_hse06_ev": null, "below_conduction_edge_in_hse06_ev": null, "notes_on_hse06": ["Here there is no value, as our model of point charges can't reliably place the carriers of charge +1."]}, {"charges": "+1/0", "above_valence_edge_in_hse06_ev": null, "below_conduction_edge_in_hse06_ev": null, "notes_on_hse06": ["Here there is no value, as our model of point charges can't reliably place the carriers of charge +1 and 0."]}, {"charges": "0/−1", "above_valence_edge_in_hse06_ev": null, "below_conduction_edge_in_hse06_ev": null, "notes_on_hse06": ["Here there is no value, as a carrier is spread over the cell at charge −1."]}, {"charges": "−1/−2", "above_valence_edge_in_hse06_ev": null, "below_conduction_edge_in_hse06_ev": null, "notes_on_hse06": ["Here there is no value, as a carrier is spread over the cell at charge −1 and −2."]}, {"charges": "+2/0", "above_valence_edge_in_hse06_ev": null, "below_conduction_edge_in_hse06_ev": null, "above_valence_edge_in_r2scan_ev": 1.83, "notes_on_hse06": ["Here there is no value, as our model of point charges can't reliably place the carriers of charge 0."]}], "states_in_hse06": [{"charge": "+2", "unpaired_electrons": 0, "carriers": "some trapped elsewhere in the film", "lowest_of_the_charges_tried_at_fermi_levels": "unknown, as one charge has no reliable energy", "formation_energy_in_r2scan_ev": 0.77, "correction_included_in_hse06_ev": 1.06, "bonds_of_the_added_C": "O at 1.25, O at 1.28, Sn at 2.21 Å", "new_bonds_between_anions": ["O28–C105 at 1.28 Å", "O61–C105 at 1.25 Å"], "trapped_pairs": [{"what": "a pair of electrons", "mainly_on": [{"atom": "Sn97", "share": 0.34, "from_the_added_atom_angstrom": 5.5, "bonds": "O at 2.12, O at 2.13, O at 2.16 Å"}, {"atom": "O64", "share": 0.13, "from_the_added_atom_angstrom": 3.1, "bonds": "Sn at 1.98, Sn at 1.99 Å"}]}], "unpaired_electrons_tried_in_either_method": [0, 2], "starts": {"HSE06": 2, "r²SCAN": 16}, "largest_force_ev_per_angstrom": 0.013, "relaxed_positions_of_atoms_that_moved_over_0.15_angstrom": {"O4": [9.52, 9.32, 8.19], "O5": [6.27, 4.91, 8.69], "O7": [1.93, 2.48, 2.83], "O8": [10.19, 0.91, 3.8], "O10": [2.12, 9.18, 9.01], "O14": [0.57, 9.69, 11.08], "O17": [4.1, 3.98, 4.11], "O19": [1.9, 6.13, 9.76], "O20": [2.12, 10.62, 1.99], "O22": [2.12, 8.22, 5.86], "O23": [10.87, 1.67, 0.53], "O26": [0.2, 2.32, 6.95], "O28": [-0.13, 3.94, 2.33], "O31": [8.36, 8.09, 1.44], "O33": [0.69, 10.2, 7.29], "O34": [2.09, 5.73, 7.07], "O35": [7.44, 7.81, 10.37], "O36": [3.85, 7.23, 8.22], "O39": [7.67, 5.06, 0.42], "O42": [0.99, 4.28, 5.11], "O50": [8.94, 1.03, 6.14], "O52": [2.44, 5.0, 1.25], "O54": [9.62, 3.31, 4.46], "O55": [1.47, 1.12, 4.98], "O57": [6.36, 5.48, 3.18], "O61": [9.35, 5.42, 2.47], "O64": [11.04, 8.19, 2.66], "Sn73": [8.83, 6.68, -0.01], "Sn74": [3.51, 5.09, 8.4], "Sn77": [7.47, 4.07, 2.37], "Sn78": [3.16, 6.38, 11.31], "Sn81": [1.43, 3.15, 0.93], "Sn83": [-0.17, 0.42, 6.08], "Sn90": [9.21, 8.66, 3.25], "Sn97": [0.06, -0.29, 1.71], "Sn98": [1.87, 7.65, 7.72], "Sn101": [2.84, 9.61, 0.41], "Sn103": [1.07, 6.68, 2.29], "Sn104": [11.39, 2.63, 3.73], "C105": [-0.49, 5.14, 2.56]}}, {"charge": "+1", "unpaired_electrons": 1, "carriers": "some trapped elsewhere in the film", "lowest_of_the_charges_tried_at_fermi_levels": "unknown, as one charge has no reliable energy", "bonds_of_the_added_C": "O at 1.28, O at 1.28, O at 1.29 Å", "new_bonds_between_anions": ["O28–C105 at 1.28 Å", "O42–C105 at 1.28 Å", "O61–C105 at 1.29 Å"], "shortest_new_or_shortened_unbridged_contacts_between_the_films_cations": ["Sn76–Sn97 at 2.88 Å"], "atoms_with_most_spin": [{"atom": "Sn85", "spin": 0.31, "from_the_added_atom_angstrom": 4.6, "bonds": "O at 2.10, O at 2.13, O at 2.14, O at 2.16, O at 2.18 Å"}], "trapped_pairs": [{"what": "a pair of electrons", "mainly_on": [{"atom": "Sn97", "share": 0.17, "from_the_added_atom_angstrom": 5.6, "bonds": "O at 2.01, O at 2.04, O at 2.10, O at 2.11, Sn at 2.88 Å"}, {"atom": "Sn76", "share": 0.14, "from_the_added_atom_angstrom": 5.2, "bonds": "O at 2.04, O at 2.05, O at 2.07, O at 2.12, Sn at 2.88 Å"}, {"atom": "O51", "share": 0.12, "from_the_added_atom_angstrom": 6.0, "bonds": "Sn at 2.07, Sn at 2.09, Sn at 2.12 Å"}, {"atom": "O23", "share": 0.1, "from_the_added_atom_angstrom": 3.7, "bonds": "Sn at 2.00, Sn at 2.05, Sn at 2.10 Å"}]}, {"what": "a pair of electrons", "mainly_on": [{"atom": "Sn103", "share": 0.34, "from_the_added_atom_angstrom": 3.3, "bonds": "O at 2.11, O at 2.25, O at 2.26 Å"}]}], "other_minima": [{"uncorrected_energy_over_this_in_hse06_ev": -0.19, "unpaired_electrons": 1, "carriers": "some spread over the cell"}, {"uncorrected_energy_over_this_in_hse06_ev": 0.05, "unpaired_electrons": 1}], "unpaired_electrons_tried_in_either_method": [1, 3], "starts": {"HSE06": 4, "r²SCAN": 20}, "largest_force_ev_per_angstrom": 0.041, "relaxed_positions_of_atoms_that_moved_over_0.15_angstrom": {"O1": [4.71, 9.3, 6.74], "O2": [3.77, 10.06, 4.04], "O3": [3.33, 6.6, 3.75], "O5": [6.36, 4.79, 8.56], "O7": [2.27, 2.97, 3.17], "O8": [9.95, 1.19, 3.78], "O9": [5.22, 9.41, 1.36], "O10": [1.98, 9.08, 8.64], "O14": [0.58, 9.79, 10.94], "O15": [3.6, 8.26, 10.55], "O16": [6.75, 0.69, 0.72], "O17": [4.34, 4.24, 4.32], "O19": [1.99, 5.82, 10.06], "O20": [2.01, 10.78, 1.85], "O21": [5.72, 9.32, 9.47], "O22": [2.18, 7.87, 5.73], "O23": [11.34, 2.2, 1.37], "O25": [9.93, 9.49, 4.79], "O26": [0.32, 2.39, 7.02], "O28": [0.31, 4.79, 2.62], "O29": [5.11, 6.67, 1.29], "O31": [8.08, 8.11, 1.39], "O33": [0.56, 10.23, 7.05], "O34": [1.46, 5.44, 6.44], "O35": [7.2, 7.58, 10.27], "O36": [3.39, 6.92, 8.04], "O39": [7.59, 5.01, 0.4], "O40": [5.75, 8.32, 4.08], "O41": [4.06, 4.35, 6.89], "O42": [-0.31, 6.83, 3.27], "O43": [4.28, 1.79, 5.58], "O46": [0.31, 3.74, 10.91], "O47": [0.2, 4.53, 8.52], "O49": [8.9, 3.58, 7.4], "O51": [8.07, 10.0, 10.49], "O52": [2.92, 5.13, 1.4], "O53": [7.66, 7.56, 7.23], "O54": [10.28, 3.85, 4.45], "O55": [1.3, 1.19, 4.72], "O57": [6.54, 5.58, 3.29], "O60": [4.49, 5.11, 10.33], "O61": [9.2, 5.43, 2.27], "O62": [4.86, 6.71, 5.84], "O63": [0.0, 7.26, 8.75], "O64": [10.66, 9.36, 1.99], "O65": [7.05, 2.94, 4.17], "O66": [7.75, 10.36, 2.9], "O68": [10.67, 6.7, 0.11], "O69": [5.64, 3.66, 1.67], "Sn70": [4.58, 5.31, 2.59], "Sn71": [-0.06, 5.74, 10.11], "Sn73": [8.72, 6.65, 0.02], "Sn74": [3.42, 5.0, 8.69], "Sn76": [8.6, 1.34, 0.13], "Sn77": [7.53, 4.11, 2.37], "Sn78": [3.25, 6.47, 11.47], "Sn79": [0.46, 2.66, 9.09], "Sn80": [5.69, 10.1, 3.16], "Sn81": [1.76, 3.56, 1.16], "Sn85": [9.57, 8.04, 6.3], "Sn86": [3.98, 8.37, 5.1], "Sn87": [5.62, 3.47, 5.7], "Sn90": [9.07, 8.77, 3.05], "Sn91": [6.67, 6.72, 4.94], "Sn92": [8.02, 1.23, 4.32], "Sn93": [6.75, 9.32, 0.08], "Sn94": [10.65, 4.27, 6.3], "Sn95": [3.96, 9.04, 8.67], "Sn96": [3.2, 5.52, 5.47], "Sn97": [0.05, 0.17, 1.3], "Sn98": [1.49, 7.43, 7.52], "Sn99": [3.13, 1.25, 3.96], "Sn100": [5.08, 1.83, 0.94], "Sn101": [2.91, 9.71, 0.39], "Sn102": [7.59, 9.04, 8.72], "Sn103": [1.44, 8.25, 3.03], "Sn104": [11.29, 2.67, 3.31], "C105": [-0.59, 5.67, 2.83]}}, {"charge": "0", "unpaired_electrons": 0, "carriers": "some trapped elsewhere in the film", "lowest_of_the_charges_tried_at_fermi_levels": "unknown, as one charge has no reliable energy", "formation_energy_in_r2scan_ev": 4.42, "bonds_of_the_added_C": "O at 1.26, O at 1.29, O at 1.29 Å", "new_bonds_between_anions": ["O28–C105 at 1.29 Å", "O42–C105 at 1.26 Å", "O61–C105 at 1.29 Å"], "shortest_new_or_shortened_unbridged_contacts_between_the_films_cations": ["Sn85–Sn98 at 2.80 Å", "Sn76–Sn97 at 2.90 Å"], "trapped_pairs": [{"what": "a pair of electrons", "mainly_on": [{"atom": "Sn97", "share": 0.16, "from_the_added_atom_angstrom": 5.6, "bonds": "O at 2.01, O at 2.03, O at 2.06, O at 2.12, Sn at 2.90 Å"}, {"atom": "Sn76", "share": 0.14, "from_the_added_atom_angstrom": 5.2, "bonds": "O at 2.05, O at 2.05, O at 2.07, O at 2.13, Sn at 2.90 Å"}, {"atom": "O51", "share": 0.11, "from_the_added_atom_angstrom": 6.2, "bonds": "Sn at 2.07, Sn at 2.08, Sn at 2.13 Å"}, {"atom": "O23", "share": 0.1, "from_the_added_atom_angstrom": 3.7, "bonds": "Sn at 2.00, Sn at 2.06, Sn at 2.07 Å"}]}, {"what": "a pair of electrons", "mainly_on": [{"atom": "Sn103", "share": 0.2, "from_the_added_atom_angstrom": 3.3, "bonds": "O at 2.11, O at 2.25, O at 2.28 Å"}]}, {"what": "a pair of electrons", "mainly_on": [{"atom": "Sn103", "share": 0.16, "from_the_added_atom_angstrom": 3.3, "bonds": "O at 2.11, O at 2.25, O at 2.28 Å"}, {"atom": "Sn85", "share": 0.15, "from_the_added_atom_angstrom": 4.5, "bonds": "O at 2.14, O at 2.16, O at 2.18, O at 2.19, O at 2.32, Sn at 2.80 Å"}]}], "other_minima": [{"uncorrected_energy_over_this_in_hse06_ev": 0.4, "unpaired_electrons": 0}, {"uncorrected_energy_over_this_in_hse06_ev": 0.59, "unpaired_electrons": 0, "carriers": "some spread over the cell"}], "unpaired_electrons_tried_in_either_method": [0, 2], "starts": {"HSE06": 4, "r²SCAN": 22}, "largest_force_ev_per_angstrom": 0.019, "relaxed_positions_of_atoms_that_moved_over_0.15_angstrom": {"O1": [4.72, 9.31, 6.71], "O2": [3.79, 10.04, 3.99], "O3": [3.44, 6.67, 3.73], "O4": [9.48, 9.24, 8.0], "O5": [6.4, 4.78, 8.56], "O6": [8.53, 7.52, 4.47], "O7": [2.28, 2.95, 3.15], "O8": [9.92, 1.22, 3.75], "O9": [5.22, 9.39, 1.32], "O10": [1.97, 9.11, 8.53], "O14": [0.6, 9.78, 10.93], "O15": [3.57, 8.23, 10.51], "O16": [6.74, 0.69, 0.69], "O17": [4.31, 4.3, 4.36], "O19": [2.02, 5.69, 10.18], "O20": [2.03, 10.74, 1.86], "O21": [5.69, 9.24, 9.39], "O22": [2.37, 7.72, 5.72], "O23": [11.39, 2.13, 1.34], "O25": [9.85, 9.6, 4.75], "O27": [5.12, 2.38, 10.38], "O28": [0.24, 4.61, 2.5], "O29": [5.16, 6.65, 1.28], "O31": [8.07, 8.16, 1.35], "O33": [0.54, 10.3, 7.03], "O34": [1.43, 5.41, 6.39], "O35": [7.22, 7.58, 10.22], "O36": [3.26, 6.89, 8.03], "O37": [6.38, 0.24, 5.04], "O38": [2.54, 3.18, 8.89], "O39": [7.6, 5.03, 0.41], "O40": [5.88, 8.36, 4.07], "O41": [4.05, 4.4, 6.91], "O42": [-0.12, 6.66, 3.31], "O43": [4.25, 1.79, 5.56], "O45": [6.97, 5.0, 5.98], "O46": [0.28, 3.69, 10.92], "O47": [0.24, 4.54, 8.54], "O49": [8.94, 3.55, 7.47], "O51": [8.02, 10.01, 10.41], "O52": [2.95, 5.13, 1.45], "O53": [7.67, 7.55, 7.11], "O54": [10.3, 3.83, 4.45], "O55": [1.28, 1.16, 4.68], "O57": [6.57, 5.6, 3.33], "O58": [2.38, 7.94, 1.17], "O60": [4.52, 5.13, 10.3], "O61": [9.21, 5.45, 2.33], "O62": [4.97, 6.74, 5.86], "O63": [0.12, 7.3, 9.01], "O64": [10.64, 9.31, 1.96], "O65": [7.02, 2.97, 4.16], "O66": [7.73, 10.43, 2.85], "O68": [10.67, 6.65, 0.18], "O69": [5.65, 3.67, 1.67], "Sn70": [4.63, 5.34, 2.63], "Sn71": [-0.04, 5.72, 10.17], "Sn73": [8.72, 6.67, 0.02], "Sn74": [3.35, 5.0, 8.71], "Sn76": [8.6, 1.33, 0.13], "Sn77": [7.55, 4.13, 2.38], "Sn78": [3.28, 6.45, 11.5], "Sn79": [0.44, 2.65, 9.09], "Sn80": [5.7, 10.12, 3.11], "Sn81": [1.78, 3.56, 1.16], "Sn83": [-0.27, 0.67, 5.93], "Sn84": [6.25, 4.01, 10.3], "Sn85": [9.75, 8.03, 6.2], "Sn86": [4.09, 8.37, 5.04], "Sn87": [5.58, 3.51, 5.72], "Sn88": [8.05, 5.38, 7.73], "Sn89": [11.24, 10.14, 8.63], "Sn90": [9.02, 8.86, 3.02], "Sn91": [6.79, 6.74, 5.01], "Sn92": [8.0, 1.27, 4.33], "Sn93": [6.73, 9.33, 0.0], "Sn94": [10.69, 4.26, 6.3], "Sn95": [3.92, 8.95, 8.6], "Sn96": [3.21, 5.65, 5.53], "Sn97": [0.07, 0.14, 1.28], "Sn98": [1.3, 7.46, 7.43], "Sn99": [3.13, 1.24, 3.94], "Sn100": [5.09, 1.86, 0.92], "Sn101": [2.93, 9.7, 0.38], "Sn102": [7.6, 9.02, 8.64], "Sn103": [1.46, 8.23, 3.04], "Sn104": [11.29, 2.66, 3.27], "C105": [-0.55, 5.58, 2.83]}}, {"charge": "−1", "unpaired_electrons": 1, "carriers": "some spread over the cell", "lowest_of_the_charges_tried_at_fermi_levels": "unknown, as one charge has no reliable energy", "bonds_of_the_added_C": "O at 1.25, O at 1.29, O at 1.29 Å", "new_bonds_between_anions": ["O28–C105 at 1.29 Å", "O42–C105 at 1.26 Å", "O61–C105 at 1.29 Å"], "shortest_new_or_shortened_unbridged_contacts_between_the_films_cations": ["Sn85–Sn98 at 2.79 Å", "Sn76–Sn97 at 2.89 Å"], "atoms_with_most_spin": [{"atom": "Sn93", "spin": 0.04, "from_the_added_atom_angstrom": 5.9, "bonds": "O at 2.03, O at 2.09, O at 2.11, O at 2.14, O at 2.19, O at 2.23 Å"}], "other_minima": [{"uncorrected_energy_over_this_in_hse06_ev": 0.24, "unpaired_electrons": 1}, {"uncorrected_energy_over_this_in_hse06_ev": 0.27, "unpaired_electrons": 1}], "unpaired_electrons_tried_in_either_method": [1], "starts": {"HSE06": 3, "r²SCAN": 23}, "largest_force_ev_per_angstrom": 0.034, "relaxed_positions_of_atoms_that_moved_over_0.15_angstrom": {"O1": [4.73, 9.3, 6.7], "O2": [3.79, 10.04, 4.0], "O3": [3.46, 6.67, 3.73], "O4": [9.49, 9.23, 8.0], "O5": [6.4, 4.79, 8.56], "O6": [8.55, 7.51, 4.46], "O7": [2.28, 2.96, 3.16], "O8": [9.92, 1.22, 3.74], "O9": [5.18, 9.4, 1.32], "O10": [1.96, 9.09, 8.51], "O14": [0.62, 9.77, 10.94], "O15": [3.56, 8.22, 10.51], "O16": [6.74, 0.68, 0.69], "O17": [4.31, 4.3, 4.35], "O19": [2.02, 5.67, 10.19], "O20": [2.03, 10.74, 1.87], "O21": [5.69, 9.23, 9.39], "O22": [2.38, 7.71, 5.73], "O23": [11.4, 2.12, 1.33], "O25": [9.84, 9.6, 4.74], "O27": [5.12, 2.37, 10.37], "O28": [0.23, 4.6, 2.48], "O29": [5.16, 6.66, 1.28], "O31": [8.06, 8.15, 1.34], "O33": [0.54, 10.31, 7.03], "O34": [1.42, 5.4, 6.38], "O35": [7.24, 7.57, 10.2], "O36": [3.25, 6.88, 8.04], "O37": [6.38, 0.24, 5.04], "O38": [2.54, 3.17, 8.88], "O39": [7.61, 5.03, 0.41], "O40": [5.9, 8.36, 4.07], "O41": [4.05, 4.4, 6.91], "O42": [-0.1, 6.64, 3.32], "O43": [4.26, 1.79, 5.57], "O45": [6.98, 4.99, 5.98], "O46": [0.28, 3.69, 10.92], "O47": [0.25, 4.53, 8.53], "O49": [8.94, 3.55, 7.47], "O51": [8.02, 10.01, 10.4], "O52": [2.95, 5.13, 1.46], "O53": [7.68, 7.54, 7.09], "O54": [10.3, 3.82, 4.45], "O55": [1.28, 1.16, 4.68], "O56": [9.97, 1.19, 8.91], "O57": [6.58, 5.61, 3.33], "O58": [2.38, 7.94, 1.18], "O60": [4.52, 5.13, 10.31], "O61": [9.21, 5.46, 2.35], "O62": [4.98, 6.73, 5.86], "O63": [0.13, 7.29, 9.02], "O64": [10.64, 9.3, 1.95], "O65": [7.03, 2.97, 4.15], "O66": [7.73, 10.43, 2.84], "O68": [10.67, 6.64, 0.18], "O69": [5.66, 3.68, 1.66], "Sn70": [4.64, 5.34, 2.63], "Sn71": [-0.04, 5.71, 10.17], "Sn73": [8.73, 6.67, 0.01], "Sn74": [3.36, 4.98, 8.72], "Sn76": [8.61, 1.31, 0.13], "Sn77": [7.56, 4.13, 2.38], "Sn78": [3.28, 6.45, 11.5], "Sn79": [0.44, 2.64, 9.09], "Sn80": [5.7, 10.13, 3.11], "Sn81": [1.78, 3.56, 1.16], "Sn83": [-0.27, 0.67, 5.93], "Sn84": [6.26, 4.0, 10.3], "Sn85": [9.76, 8.03, 6.19], "Sn86": [4.1, 8.36, 5.03], "Sn87": [5.58, 3.51, 5.72], "Sn88": [8.06, 5.38, 7.73], "Sn89": [11.25, 10.13, 8.64], "Sn90": [9.02, 8.86, 3.02], "Sn91": [6.81, 6.74, 5.02], "Sn92": [8.0, 1.27, 4.32], "Sn93": [6.72, 9.32, 0.0], "Sn94": [10.69, 4.26, 6.3], "Sn95": [3.91, 8.93, 8.59], "Sn96": [3.22, 5.65, 5.53], "Sn97": [0.07, 0.13, 1.27], "Sn98": [1.3, 7.45, 7.42], "Sn99": [3.13, 1.24, 3.94], "Sn100": [5.1, 1.86, 0.92], "Sn101": [2.98, 9.69, 0.42], "Sn102": [7.6, 9.01, 8.63], "Sn103": [1.46, 8.24, 3.05], "Sn104": [11.28, 2.65, 3.26], "C105": [-0.55, 5.58, 2.83]}}, {"charge": "−2", "unpaired_electrons": 0, "carriers": "some spread over the cell", "lowest_of_the_charges_tried_at_fermi_levels": "unknown, as one charge has no reliable energy", "bonds_of_the_added_C": "O at 1.25, O at 1.27, Sn at 2.19 Å", "new_bonds_between_anions": ["O28–C105 at 1.27 Å", "O61–C105 at 1.25 Å"], "shortest_new_or_shortened_unbridged_contacts_between_the_films_cations": ["Sn85–Sn98 at 2.89 Å"], "other_minima": [{"uncorrected_energy_over_this_in_hse06_ev": 0.09, "unpaired_electrons": 0}, {"uncorrected_energy_over_this_in_hse06_ev": 0.16, "unpaired_electrons": 0}], "unpaired_electrons_tried_in_either_method": [0], "starts": {"HSE06": 3, "r²SCAN": 15}, "largest_force_ev_per_angstrom": 0.039, "relaxed_positions_of_atoms_that_moved_over_0.15_angstrom": {"O3": [2.65, 6.28, 3.62], "O4": [9.54, 9.33, 8.14], "O5": [6.37, 5.01, 8.61], "O7": [2.35, 2.81, 3.04], "O8": [10.13, 0.94, 3.76], "O12": [7.66, 2.57, 9.81], "O13": [6.27, 2.32, 7.19], "O14": [0.63, 9.83, 11.12], "O16": [6.82, 0.73, 0.63], "O17": [4.2, 4.15, 4.28], "O19": [1.99, 5.79, 10.0], "O20": [2.21, 10.63, 2.07], "O21": [5.81, 9.37, 9.59], "O22": [2.09, 8.2, 5.72], "O23": [11.41, 1.85, 1.47], "O24": [8.3, 2.39, 2.25], "O25": [9.8, 9.52, 4.97], "O26": [0.27, 2.32, 7.0], "O27": [5.12, 2.37, 10.39], "O28": [-0.1, 4.15, 2.33], "O29": [4.89, 6.53, 1.43], "O34": [1.89, 5.72, 7.08], "O35": [7.23, 7.58, 10.35], "O36": [3.57, 7.22, 8.15], "O39": [7.65, 4.95, 0.46], "O41": [4.03, 4.31, 6.82], "O42": [1.04, 4.24, 5.07], "O51": [8.21, 9.97, 10.52], "O52": [2.59, 5.05, 1.34], "O53": [7.8, 7.56, 7.33], "O54": [9.71, 3.32, 4.42], "O55": [1.41, 1.13, 4.84], "O57": [6.4, 5.59, 3.23], "O60": [4.43, 5.1, 10.23], "O61": [9.34, 5.54, 2.55], "O63": [0.09, 7.34, 8.98], "O64": [11.03, 8.32, 2.75], "O65": [6.89, 3.04, 4.29], "O69": [5.56, 3.62, 1.66], "Sn71": [-0.04, 5.67, 10.03], "Sn73": [8.76, 6.62, 0.03], "Sn74": [3.32, 5.15, 8.51], "Sn76": [8.75, 1.47, 0.03], "Sn77": [7.42, 4.1, 2.48], "Sn78": [3.24, 6.38, 11.39], "Sn81": [1.65, 3.25, 1.09], "Sn84": [6.24, 4.02, 10.24], "Sn85": [9.78, 7.96, 6.37], "Sn87": [5.53, 3.47, 5.73], "Sn88": [8.03, 5.45, 7.7], "Sn90": [9.14, 8.77, 3.19], "Sn92": [8.21, 1.49, 4.18], "Sn93": [6.95, 9.4, 0.18], "Sn95": [4.04, 9.1, 8.82], "Sn97": [0.1, -0.2, 1.81], "Sn98": [1.49, 7.69, 7.56], "Sn101": [2.87, 9.66, 0.46], "Sn102": [7.66, 9.06, 8.76], "Sn103": [1.07, 6.83, 2.42], "Sn104": [11.39, 2.6, 3.48], "C105": [-0.49, 5.31, 2.66]}}]}